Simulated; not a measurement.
{"formula": "Ba2Bi2O2Te3", "space_group": "C2/m", "property": "shifts of the vibrations at Γ with pressure", "method": {"name": "harmonic modes at Γ, from force constants by displacements in r²SCAN+rVV10, in cells with 2% less and more volume, with the shape and atoms relaxed", "program": "The DFT code, with our own scripts for the modes and their slopes", "known_error": "In our tests on 14 insulators without moments, half of 62 measured slopes, all under 10 cm⁻¹ per GPa, were met within 0.4, and nine in ten within 1.1."}, "notes": ["A Grüneisen parameter is −d ln ν/d ln V, and a slope is that times the frequency over the bulk modulus, both at zero pressure and 0 K.", "In our tests, two codes' Grüneisen parameters differed by up to 0.15 for lines above 170 cm⁻¹, and mostly by up to 0.4 for those from 90 to 150, and none under 90 was compared. For a line near 90 cm⁻¹ that pressure softens fast, they were −5.9 and −4.4.", "Polar modes are taken at their transverse frequencies.", "The cell's angles change too, so the axes' changes needn't add up to the volume's.", "The vibrations are calculated without spin–orbit coupling, which can shift them with such heavy atoms.", "The remaining notes are on the crystal's structure and ground state.", "Without spin–orbit coupling, the gap in r²SCAN+rVV10 of a compound of Pb, Bi or Po can be far wider than the real one, as it is in PbTe and Bi₂Te₃.", "With spin–orbit coupling a gap in r²SCAN+rVV10 is usually too narrow, so it needn't be nearer the real one than the gap without."], "values": {"highest_mode_slope_cm-1_per_GPa": 1.2, "highest_mode_gruneisen_parameter": 0.09, "least_gruneisen_parameter_of_modes_from_50_cm-1": 0.08, "modes": [{"frequency_cm-1": 52, "symmetry": "Bu", "allowed_in": "infrared", "gruneisen_parameter": 3.4, "slope_cm-1_per_GPa": 5.0, "kinetic_energy_and_motion": "Te 66%, Ba 31%"}, {"frequency_cm-1": 53, "symmetry": "Bg", "allowed_in": "Raman", "gruneisen_parameter": 1.4, "slope_cm-1_per_GPa": 2.1, "kinetic_energy_and_motion": "Bi 67%, Te 22%; shifts BiO groups"}, {"frequency_cm-1": 58, "symmetry": "Ag", "allowed_in": "Raman", "gruneisen_parameter": 1.3, "slope_cm-1_per_GPa": 2.1, "kinetic_energy_and_motion": "Te 67%, Bi 19%"}, {"frequency_cm-1": 63, "symmetry": "Au", "allowed_in": "infrared", "gruneisen_parameter": 0.9, "slope_cm-1_per_GPa": 1.7, "kinetic_energy_and_motion": "Ba 49%, Bi 48%"}, {"frequency_cm-1": 65, "symmetry": "Au", "allowed_in": "infrared", "gruneisen_parameter": 3.7, "slope_cm-1_per_GPa": 6.7, "kinetic_energy_and_motion": "Te 64%, Ba 22%; stretches Bi–Te"}, {"frequency_cm-1": 65, "symmetry": "Ag", "allowed_in": "Raman", "gruneisen_parameter": 2.4, "slope_cm-1_per_GPa": 4.5, "kinetic_energy_and_motion": "Te 48%, Bi 41%; stretches Bi–Te"}, {"frequency_cm-1": 74, "symmetry": "Bu", "allowed_in": "infrared", "gruneisen_parameter": 2.2, "slope_cm-1_per_GPa": 4.6, "kinetic_energy_and_motion": "Te 55%, Ba 36%; stretches Bi–Te"}, {"frequency_cm-1": 75, "symmetry": "Ag", "allowed_in": "Raman", "gruneisen_parameter": 0.9, "slope_cm-1_per_GPa": 1.9, "kinetic_energy_and_motion": "Bi 70%, Te 16%; shifts BiO groups"}, {"frequency_cm-1": 81, "symmetry": "Bg", "allowed_in": "Raman", "gruneisen_parameter": 1.2, "slope_cm-1_per_GPa": 2.7, "kinetic_energy_and_motion": "Ba 83%"}, {"frequency_cm-1": 86, "symmetry": "Bu", "allowed_in": "infrared", "gruneisen_parameter": 0.9, "slope_cm-1_per_GPa": 2.3, "kinetic_energy_and_motion": "Te 44%, Bi 39%, Ba 16%"}, {"frequency_cm-1": 94, "symmetry": "Bg", "allowed_in": "Raman", "gruneisen_parameter": 1.2, "slope_cm-1_per_GPa": 3.2, "kinetic_energy_and_motion": "Te 65%, Bi 30%; stretches Bi–Te"}, {"frequency_cm-1": 99, "symmetry": "Ag", "allowed_in": "Raman", "gruneisen_parameter": 1.2, "slope_cm-1_per_GPa": 3.2, "kinetic_energy_and_motion": "Ba 68%, Te 28%"}, {"frequency_cm-1": 105, "symmetry": "Bu", "allowed_in": "infrared", "gruneisen_parameter": 1.2, "slope_cm-1_per_GPa": 3.5, "kinetic_energy_and_motion": "Te 63%, Bi 30%; stretches Bi–Te"}, {"frequency_cm-1": 106, "symmetry": "Au", "allowed_in": "infrared", "gruneisen_parameter": 1.3, "slope_cm-1_per_GPa": 4.0, "kinetic_energy_and_motion": "Te 99%; stretches Bi–Te"}, {"frequency_cm-1": 121, "symmetry": "Bu", "allowed_in": "infrared", "gruneisen_parameter": 1.2, "slope_cm-1_per_GPa": 4.1, "kinetic_energy_and_motion": "Te 93%; stretches Bi–Te"}, {"frequency_cm-1": 125, "symmetry": "Ag", "allowed_in": "Raman", "gruneisen_parameter": 1.3, "slope_cm-1_per_GPa": 4.5, "kinetic_energy_and_motion": "Ba 77%, Bi 18%"}, {"frequency_cm-1": 133, "symmetry": "Bu", "allowed_in": "infrared", "gruneisen_parameter": 0.9, "slope_cm-1_per_GPa": 3.5, "kinetic_energy_and_motion": "Ba 57%, Bi 34%"}, {"frequency_cm-1": 133, "symmetry": "Ag", "allowed_in": "Raman", "gruneisen_parameter": 0.7, "slope_cm-1_per_GPa": 2.5, "kinetic_energy_and_motion": "Bi 42%, Te 37%, Ba 20%; stretches Bi–Te"}, {"frequency_cm-1": 259, "symmetry": "Au", "allowed_in": "infrared", "gruneisen_parameter": 0.8, "slope_cm-1_per_GPa": 5.8, "kinetic_energy_and_motion": "O 95%; turns BiO groups"}, {"frequency_cm-1": 271, "symmetry": "Ag", "allowed_in": "Raman", "gruneisen_parameter": 0.57, "slope_cm-1_per_GPa": 4.3, "kinetic_energy_and_motion": "O 98%; turns BiO groups"}, {"frequency_cm-1": 275, "symmetry": "Bg", "allowed_in": "Raman", "gruneisen_parameter": 0.76, "slope_cm-1_per_GPa": 5.8, "kinetic_energy_and_motion": "O 98%; turns BiO groups"}, {"frequency_cm-1": 292, "symmetry": "Bu", "allowed_in": "infrared", "gruneisen_parameter": 0.56, "slope_cm-1_per_GPa": 4.6, "kinetic_energy_and_motion": "O 94%; turns BiO groups"}, {"frequency_cm-1": 467, "symmetry": "Bu", "allowed_in": "infrared", "gruneisen_parameter": 0.08, "slope_cm-1_per_GPa": 1.0, "kinetic_energy_and_motion": "O 95%; stretches Bi–O"}, {"frequency_cm-1": 509, "symmetry": "Ag", "allowed_in": "Raman", "gruneisen_parameter": 0.09, "slope_cm-1_per_GPa": 1.2, "kinetic_energy_and_motion": "O 95%; stretches Bi–O"}], "bulk_modulus_GPa": 36, "percent_change_of_axes_for_1_percent_of_volume": {"a": 0.45, "b": 0.23, "c": 0.44}}, "structure": {"cell": {"a": 14.518, "b": 4.378, "c": 9.961, "beta": 121.57}, "sites": [["Ba", "4i", 0.1124, 0, 0.4072], ["Bi", "4i", 0.3136, 0, 0.8603], ["O", "4i", 0.3126, 0, 0.648], ["Te", "2a", 0, 0, 0], ["Te", "4i", 0.3637, 0, 0.2655]], "relaxed_in": "r²SCAN+rVV10", "starting_structure": "a calculated one, made by putting other elements into a structure from the Materials Project or the Crystallography Open Database and relaxing it with the learned potential PET-OMat"}, "ground_state": {"method": "r²SCAN+rVV10", "program": "dft", "energy_above_hull_meV_per_atom": 0, "magnetic_order": "none"}, "notes_on_the_results": {"notes": ["A separate calculation of its harmonic spectrum, by frozen waves, found no imaginary mode at its own wavevectors."]}, "run_times": {"this_property": ["r²SCAN+rVV10 relaxation in a fixed cell, 7 runs (9 atoms, 144 k-points): from 15 s (3 steps) to 24 s (5 steps) on 16 vCPUs (AMD EPYC), summing to 2.2 min.", "r²SCAN+rVV10 finite-difference Γ-point phonons with their ground state, 3 runs (9 atoms, 60 k-points): 1.7 to 2.0 min each on 16 vCPUs (Intel Xeon), summing to 5.6 min.", "Together these used 2.1 vCPU-hours."]}}